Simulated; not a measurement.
{"formula": "B", "space_group": "Pnnm", "property": "surface energy and band edges", "of": {"face": "(0 1 1)", "termination": "B, with B at 0.76 Å, B at 0.95 Å and B at 1.08 Å beneath it as cut"}, "method": {"name": "r²SCAN on a slab, with HSE06 for the band edges that are marked so", "program": "dft", "known_error": "In our tests on ten faces, ionisation energies were on average 0.4 eV off in HSE06 and 0.8 in r²SCAN, and up to 1.1 and 1.7 too low (MgO), and seven faces' affinities 0.3 and 0.4 eV off on average, and up to 0.9 and 1.2; the surface energy is untested."}, "notes": ["The band edges given are the crystal's own.", "Broken B–B bonds may be left dangling, and a face that rebonds can have a far lower energy and other band edges.", "The surface stress is rough: in our test on one face of a metal, it went from 0.8 to 1.9 N/m with the mesh and the thickness.", "The cut isn't flat, but goes round some atoms.", "The cut breaks 40.1 B–B (1.72 to 2.07 Å) bonds per nm², for the two new faces together.", "The slab is bare and stoichiometric. A learned potential (PET-OMat) chose its cut and starting positions, from which r²SCAN relaxed it, with its middle held. A reconstruction may have been missed.", "The remaining notes are on the crystal's structure and ground state.", "A real form can lie above another if it is made at high pressure or temperature. DFT can also misrank two forms, as r²SCAN puts rutile above anatase, and hcp Co above bcc.", "The gap in r²SCAN is typically 20 to 30% too narrow, by our tests."], "caution": "Some of these results are doubtful; see the notes after them.", "structure": {"cell": {"a": 5.032, "b": 5.6, "c": 6.935}, "sites": [["B", "4g", 0.1479, 0.2292, 0], ["B", "4g", 0.3302, 0.9807, 0], ["B", "4g", 0.3357, 0.4924, 0], ["B", "8h", 0.1531, 0.4072, 0.2081], ["B", "8h", 0.1606, 0.7192, 0.1253]], "relaxed_in": "r²SCAN", "starting_structure": "a calculated one from the Materials Project", "slab": {"atoms": 140, "thickness_A": 21.8, "surface_cell": {"a": 5.03, "b": 8.91, "gamma": 90.0}}}, "values": {"surface_energy_J_per_m2": 2.59, "ionisation_energy_eV": 5.1, "electron_affinity_eV": 3.49, "ionisation_energy_hse06_eV": 5.39, "electron_affinity_hse06_eV": 3.17, "work_function_eV": 4.04, "gap_at_face_eV": 0.0, "tensile_surface_stress_averaged_over_directions_N_per_m": -1.7, "outer_atoms_move_out_from_slab_middle_A": {"B": -0.47}}, "measured": ["Measured on B (phase not stated): work function 4.5 eV (photoelectric).", "Measured on B (phase not stated): work function 4.45 eV (relatively uncertain value, thermionic emission)."], "ground_state": {"method": "r²SCAN", "program": "dft", "energy_above_hull_meV_per_atom": 29, "magnetic_order": "none"}, "notes_on_the_results": {"notes": ["Relaxing forms new B–B bonds of 1.57 Å in place of severed ones.", "The face has states of its own at the Fermi level. Moments or a larger reconstruction could open a gap and lower the energy.", "HSE06 was run on a mesh that is coarse for a slab with no gap, so its band edges are less sure.", "The remaining notes are on the crystal's structure and ground state.", "Another structure of this formula, a measured one (COD 9017847) in space group R-3m, lies 29 meV per atom below the crystal."]}, "run_times": {"this_property": ["The learned potential PET-OMat, first guess at the structure, which DFT may not use (28 atoms): 12 s on 4 vCPUs (AMD EPYC).", "The learned potential PET-OMat, screening and relaxations of candidate slabs, 4 runs: from 2.5 min (at most 128 atoms, 1 face) to 6.0 min (at most 128 atoms, 10 faces) on 16 vCPUs (AMD EPYC), summing to 15 min.", "r²SCAN relaxation in a fixed cell, 7 runs (cell with vacuum): from 12 s (56 atoms, 12 k-points, 7 steps) to 57 s (140 atoms, 40 k-points, 3 steps) on 16 vCPUs (AMD EPYC), summing to 3.0 min.", "r²SCAN single point, 9 runs: from 5 s (28 atoms, 210 k-points) to 94 s (140 atoms, 77 k-points, cell with vacuum) on 16 vCPUs, summing to 4.1 min.", "r²SCAN single point, 3 runs: from 10 s (28 atoms, 180 k-points) to 33 s (56 atoms, 12 k-points, cell with vacuum) on 4 vCPUs, summing to 54 s.", "HSE06 single point with band energies (28 atoms, 54 k-points, bands at 7 k-points): 18 s on 16 vCPUs (AMD EPYC).", "r²SCAN single point with band energies, 2 runs (28 atoms, bands at 1 k-point): 5 s (54 k-points) and 5 s (32 k-points) on 4 vCPUs (AMD EPYC).", "r²SCAN single point with band energies, 2 runs (84 atoms, cell with vacuum): 35 s (36 k-points, bands at 28 k-points) and 54 s (30 k-points, bands at 22 k-points) on 16 vCPUs.", "HSE06 single point, 3 runs (12 k-points, cell with vacuum): from 2.5 min (56 atoms) to 29 min (84 atoms) on 16 vCPUs, summing to 34 min.", "Together these used 16 vCPU-hours.", "These runs were for 3 cuts of its faces together."]}}